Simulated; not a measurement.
{"formula": "Ca3Ga4O9", "space_group": "Cmm2", "property": "electric field gradients and quadrupole couplings", "method": {"name": "r²SCAN", "program": "dft", "known_error": "In our tests on 74 crystals, 83 quadrupole couplings of various elements lay typically 10% from the measured ones, and within 25% four times in five, though small ones can be far off."}, "notes": ["The gradients are for atoms at rest. Vzz is the tensor's principal value of largest size. A coupling is the size of eQVzz/h, for the isotope's tabulated quadrupole moment Q (Stone, IAEA, INDC(NDS)-0833, 2021). A site's number counts its element's sites in the structure's order.", "The remaining notes are on the crystal's structure and ground state.", "The gap in r²SCAN is typically 20 to 30% too narrow, by our tests."], "caution": "Some of these results are doubtful; see the notes after them.", "structure": {"cell": {"a": 14.347, "b": 16.776, "c": 5.308}, "sites": [["Ca", "2a", 0, 0, 0], ["Ca", "4d", 0.2401, 0, 0.0519], ["Ca", "4e", 0, 0.4022, 0.0957], ["Ca", "8f", 0.1295, 0.2097, 0.0382], ["Ga", "4d", 0.3878, 0, 0.612], ["Ga", "4e", 0, 0.2624, 0.5321], ["Ga", "8f", 0.1088, 0.0941, 0.5149], ["Ga", "8f", 0.2005, 0.3346, 0.565], ["O", "2b", 0, 0.5, 0.7801], ["O", "4c", 0.25, 0.25, 0.7611], ["O", "4d", 0.1021, 0, 0.343], ["O", "4d", 0.3914, 0, 0.2727], ["O", "4e", 0, 0.1543, 0.4039], ["O", "4e", 0, 0.2718, 0.8691], ["O", "8f", 0.1006, 0.3048, 0.3646], ["O", "8f", 0.1133, 0.0899, 0.8506], ["O", "8f", 0.1697, 0.4149, 0.7782], ["O", "8f", 0.207, 0.1393, 0.3413]], "relaxed_in": "r²SCAN", "starting_structure": "a measured one from the Crystallography Open Database"}, "values": {"sites": {"Ca1": {"Vzz_1e21_V_per_m2": -4.23, "asymmetry": 0.26, "isotope": "43Ca", "quadrupole_coupling_size_MHz": 4.17, "highest_NQR_line_MHz": 0.888}, "Ca2": {"Vzz_1e21_V_per_m2": -2.58, "asymmetry": 0.03, "isotope": "43Ca", "quadrupole_coupling_size_MHz": 2.55, "highest_NQR_line_MHz": 0.546}, "Ca3": {"Vzz_1e21_V_per_m2": -2.88, "asymmetry": 0.18, "isotope": "43Ca", "quadrupole_coupling_size_MHz": 2.84, "highest_NQR_line_MHz": 0.606}, "Ca4": {"Vzz_1e21_V_per_m2": 4.41, "asymmetry": 0.42, "isotope": "43Ca", "quadrupole_coupling_size_MHz": 4.35, "highest_NQR_line_MHz": 0.914}, "Ga1": {"Vzz_1e21_V_per_m2": -7.02, "asymmetry": 0.09, "Vzz_axis": "along c (towards a neighbouring O)", "isotope": "69Ga", "quadrupole_coupling_size_MHz": 29.0, "highest_NQR_line_MHz": 14.5}, "Ga2": {"Vzz_1e21_V_per_m2": 7.45, "asymmetry": 0.9, "Vzz_axis": "at 80° to its shortest bond (to O)", "isotope": "69Ga", "quadrupole_coupling_size_MHz": 30.8, "highest_NQR_line_MHz": 17.3}, "Ga3": {"Vzz_1e21_V_per_m2": -8.97, "asymmetry": 0.76, "Vzz_axis": "at 14° to its shortest bond (to O)", "isotope": "69Ga", "quadrupole_coupling_size_MHz": 37.1, "highest_NQR_line_MHz": 20.3}, "Ga4": {"Vzz_1e21_V_per_m2": -4.38, "asymmetry": 0.84, "Vzz_axis": "at 15° to its shortest bond (to O)", "isotope": "69Ga", "quadrupole_coupling_size_MHz": 18.1, "highest_NQR_line_MHz": 10.1}, "O1": {"Vzz_1e21_V_per_m2": -4.62, "asymmetry": 0.93, "isotope": "17O", "quadrupole_coupling_size_MHz": 2.86, "highest_NQR_line_MHz": 0.765}, "O2": {"Vzz_1e21_V_per_m2": 5.8, "asymmetry": 0.9, "isotope": "17O", "quadrupole_coupling_size_MHz": 3.59, "highest_NQR_line_MHz": 0.964}, "O3": {"Vzz_1e21_V_per_m2": 6.01, "asymmetry": 0.91, "isotope": "17O", "quadrupole_coupling_size_MHz": 3.72, "highest_NQR_line_MHz": 0.998}, "O4": {"Vzz_1e21_V_per_m2": 6.83, "asymmetry": 0.1, "isotope": "17O", "quadrupole_coupling_size_MHz": 4.23, "highest_NQR_line_MHz": 1.27}, "O5": {"Vzz_1e21_V_per_m2": -5.01, "asymmetry": 0.04, "isotope": "17O", "quadrupole_coupling_size_MHz": 3.1, "highest_NQR_line_MHz": 0.931}, "O6": {"Vzz_1e21_V_per_m2": 7.09, "asymmetry": 0.02, "isotope": "17O", "quadrupole_coupling_size_MHz": 4.39, "highest_NQR_line_MHz": 1.32}, "O7": {"Vzz_1e21_V_per_m2": -5.95, "asymmetry": 0.9, "isotope": "17O", "quadrupole_coupling_size_MHz": 3.68, "highest_NQR_line_MHz": 0.99}, "O8": {"Vzz_1e21_V_per_m2": 7.66, "asymmetry": 0.04, "isotope": "17O", "quadrupole_coupling_size_MHz": 4.74, "highest_NQR_line_MHz": 1.42}, "O9": {"Vzz_1e21_V_per_m2": -5.92, "asymmetry": 0.86, "isotope": "17O", "quadrupole_coupling_size_MHz": 3.66, "highest_NQR_line_MHz": 0.991}, "O10": {"Vzz_1e21_V_per_m2": -5.84, "asymmetry": 0.84, "isotope": "17O", "quadrupole_coupling_size_MHz": 3.61, "highest_NQR_line_MHz": 0.981}}}, "ground_state": {"method": "r²SCAN", "program": "dft", "energy_above_hull_meV_per_atom": 0, "magnetic_order": "none"}, "notes_on_the_results": {"notes": ["By Löwdin's projections, Ga1's p orbital along the axis of Vzz holds 0.46 electrons, and the two across it 0.43 each on average; Ga2's p orbital along the axis of Vzz holds 0.42 electrons, and the two across it 0.45 each on average; Ga3's p orbital along the axis of Vzz holds 0.46 electrons, and the two across it 0.43 each on average. These counts move charge from anions to cations, so they compare only between sites with like neighbours, and to about 0.03 electron. So small an imbalance says little about the gradient.", "Where the asymmetry is near 1, Vzz's sign and axis say little."]}, "run_times": {"this_property": ["r²SCAN single point with electric field gradients (48 atoms, 72 k-points): 25 s on 16 vCPUs (AMD EPYC).", "r²SCAN single point (48 atoms, 72 k-points): 27 s on 16 vCPUs (AMD EPYC).", "Together these used 14 vCPU-minutes."]}}